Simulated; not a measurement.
{"formula": "Fe3(P2O7)2", "space_group": "P1", "property": "magnetic ordering temperature, exchange couplings and magnons", "method": {"name": "r²SCAN+U (U = 2.5 eV on Fe) fit to collinear orders' energies, with a classical Monte Carlo", "program": "The DFT code and UppASD 6.0.2", "known_error": "On oxides and fluorides with a U it was mostly too low, and came within a quarter of the measured ordering temperature for 7 of 9 in our first test but only 1 of 11 in a second, where it gave 0.1 to 2 times the measured one, and it was far too high for a ferromagnetic iodide."}, "notes": ["These values belong to the calculated collinear order, which may well not be the real one, and another order would have others.", "The couplings are from the energies of collinear orders, with the relaxed crystal held. 24 runs were made, in cells of up to 42 atoms. The k-meshes have 40 to 75 points.", "The model leaves out anisotropy, which can hold a collinear order against a small gain.", "The Curie–Weiss temperature is much rougher than an ordering temperature, and can have the wrong sign where couplings compete.", "A coupling's neighbours are the number of such pairs that an atom of its first site has, on average.", "With a U the couplings and magnons may still be too strong. Classical spins order too low, which can hide that in the temperature.", "An element's sites are numbered as they come in the structure.", "The remaining notes are on the crystal's structure and ground state.", "In our tests on oxides, the gap in r²SCAN with a U missed measured ones by 0.5 eV on average, and was about as often too wide as too narrow.", "r²SCAN+U can choose the wrong magnetic order, or give one to a crystal that really has none."], "caution": "Some of these results are doubtful; see the notes after them.", "structure": {"cell": {"a": 5.681, "b": 6.848, "c": 7.592, "alpha": 81.96, "beta": 76.3, "gamma": 75.02}, "sites": [["Fe", "1a", 0, 0, 0], ["Fe", "1a", 0.1311, 0.5567, 0.2831], ["Fe", "1a", 0.4815, 0.9484, 0.6693], ["P", "1a", 0.0339, 0.8066, 0.6539], ["P", "1a", 0.4548, 0.1847, 0.0183], ["P", "1a", 0.5825, 0.7952, 0.2574], ["P", "1a", 0.8662, 0.1773, 0.427], ["O", "1a", 0.0447, 0.0299, 0.5552], ["O", "1a", 0.1197, 0.6518, 0.518], ["O", "1a", 0.2055, 0.7977, 0.7858], ["O", "1a", 0.2849, 0.3756, 0.0931], ["O", "1a", 0.3276, 0.097, 0.898], ["O", "1a", 0.4301, 0.6762, 0.1968], ["O", "1a", 0.479, 0.0268, 0.1939], ["O", "1a", 0.5579, 0.7917, 0.4602], ["O", "1a", 0.5995, 0.1749, 0.5292], ["O", "1a", 0.7155, 0.1961, 0.9228], ["O", "1a", 0.7694, 0.814, 0.7617], ["O", "1a", 0.864, 0.7367, 0.1642], ["O", "1a", 0.9229, 0.382, 0.4213], ["O", "1a", 0.9404, 0.0867, 0.2494]], "relaxed_in": "r²SCAN+U (U = 2.5 eV on Fe)", "starting_structure": "a calculated one from the Alexandria database"}, "values": {"curie_temperature_K": null, "mean_field_temperature_K": null, "curie_weiss_temperature_K": -43, "model_keeps_the_order": false, "magnon_bandwidth_meV": null, "mean_spins_with_what_they_induce_μB": {"Fe1": 4.0, "Fe2": 5.0, "Fe3": 5.0}, "chief_couplings": [{"pair": "Fe1–Fe3", "distance_Å": 3.23, "neighbours": 1, "spins": "parallel", "J_meV": 4.43}, {"pair": "Fe1–Fe3", "distance_Å": 4.4, "neighbours": 1, "spins": "parallel", "J_meV": 1.35}, {"pair": "Fe1–Fe2", "distance_Å": 3.49, "neighbours": 1, "spins": "opposed", "J_meV": -2.53}, {"pair": "Fe1–Fe2", "distance_Å": 5.57, "neighbours": 1, "spins": "opposed", "J_meV": -2.2}, {"pair": "Fe2–Fe3", "distance_Å": 4.62, "neighbours": 1, "spins": "opposed", "J_meV": -3.22}, {"pair": "Fe2–Fe3", "distance_Å": 5.24, "neighbours": 1, "spins": "opposed", "J_meV": -1.77}, {"pair": "Fe2–Fe3", "distance_Å": 5.27, "neighbours": 1, "spins": "opposed", "J_meV": 1.91}, {"pair": "Fe2–Fe3", "distance_Å": 6.24, "neighbours": 1, "spins": "opposed", "J_meV": -6.6}, {"pair": "Fe2–Fe2", "distance_Å": 5.68, "neighbours": 2, "spins": "parallel", "J_meV": -2.1}, {"pair": "Fe3–Fe3", "distance_Å": 5.68, "neighbours": 2, "spins": "parallel", "J_meV": -3.72}]}, "ground_state": {"method": "r²SCAN+U", "program": "dft", "energy_above_hull_meV_per_atom": 70, "magnetic_order": "ferrimagnetic", "kind_of_order_is_decided_in_this_method": false}, "notes_on_the_results": {"notes": ["Some of its fitted couplings may be false, so none of these values can be relied on.", "They are fitted to E = −Σ J e·e over pairs of unit vectors, so a positive J favours parallel spins. There are 16 couplings, out to 6.2 Å, which take in those of longer bonds. Of the couplings, 6 are too small to tell from none, and taken as none. The fit has no separate term for one bond within that reach, at 6.25 Å, so its coupling is either missing or taken in by others. The fit misses the energies by 0.36 meV per spin, where those energies span 11 meV per spin. So large a misfit could hide weak couplings that matter, so the results are rough.", "All of one atom's couplings add up to: Fe1 +10.5, Fe2 +10.2, Fe3 +8.01 meV. In such a sum each counts as positive where it favours this order. In the model, parallel spins lie 9.6 meV per spin above this order, with the structure held.", "Cooled in UppASD, the model ends in a spiral or canted state, 1.5 meV per spin below this order. That gain is 23.8% of the cooled state's energy. In that state the Fe3–Fe3 pairs at 5.68 Å that are parallel in this order have a mean cosine of −0.81, and the Fe2–Fe2 pairs at 5.68 Å that are parallel in this order have a mean cosine of −0.73.", "In a classical Monte Carlo (UppASD) the cooled state orders at 29 K, against 63 K in mean field. Since that state isn't the collinear order that was calculated, neither of its temperatures is given as a value. In a ferrimagnet the Curie–Weiss temperature describes only the susceptibility far above the transition, and says little about the transition itself.", "The fit has strong couplings of opposite signs at about 5.2 Å. They may stand in for a longer bond that it lacks, in which case its ordering temperature and magnons may be far off.", "With the same couplings, quantum spins that all had one S would have mean-field and Curie–Weiss temperatures (S + 1)/S times as large as these classical ones. But the model's moments differ in size, and if the real spins do too, no such factor holds.", "The remaining notes are on the crystal's structure and ground state.", "The crystal lies 70 meV per atom above another structure of this formula, one from the Materials Project in space group Pnma.", "The magnetic order is undecided, since the lowest states are too close to rank with confidence."]}, "run_times": {"this_property": ["r²SCAN+U single point, 24 runs (spin-polarised): from 21 s (21 atoms, 75 k-points) to 1.7 min (42 atoms, 45 k-points) on 16 vCPUs (AMD EPYC), summing to 21 min.", "UppASD, classical Heisenberg Monte Carlo temperature scan with the model's ground state (3 spins and 10 couplings per cell, supercells of some thousands of spins): 56 s on 16 vCPUs (AMD EPYC).", "Together these used 5.8 vCPU-hours."]}}